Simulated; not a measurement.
{"series": "added S, on bare Mo(110)", "what_changes": "the coverage", "about": "These values are gathered from the members' own records, and the series may have further members that aren't given here. A pair of members is compared in the methods that have both. The methods disagree on it if two put it in opposite orders, each by more than any stated margin, and it's otherwise too close to tell if one is within that margin. Signs are counted likewise. A percentage is null where the mean size is within the margin. Agreement between methods doesn't show that they're right.", "quantities": [{"quantity": "the mean energy of 1/2 S₂(g) → S(surface), in eV", "methods_and_checks": ["r²SCAN+rVV10, on the lowest structures that a search on learned potentials and DFT's relaxations found. A mean or a change counts from the starting surface. RPBE and rev-vdW-DF2 are single points on the r²SCAN+rVV10 structures and lattice, and of those only rev-vdW-DF2 has dispersion. The cell keeps the untreated lattice, so a modified layer can be strained. Energies have no zero-point, thermal or spin–orbit terms, and none is a barrier. Against measurements, r²SCAN+rVV10 overbound atoms on metals by a mean 12% of their bonds (28% for halogens), where RPBE erred by 5%, and its shifts of levels were off by 38%. Both missed our marks."], "members": [{"member": "1.2 per nm², or 1/12 for each (1×1) cell of the unreconstructed face", "note": "The added atoms lie on the surface, and break none of its back bonds.", "r²SCAN+rVV10": -3.98, "RPBE": -3.28, "rev-vdW-DF2": -3.75}, {"member": "3.6 per nm², or 1/4 for each (1×1) cell of the unreconstructed face", "note": "The added atoms lie on the surface, and break none of its back bonds.", "r²SCAN+rVV10": -4.13, "RPBE": -3.41, "rev-vdW-DF2": -3.89}, {"member": "4.8 per nm², or 1/3 for each (1×1) cell of the unreconstructed face", "note": "The added atoms lie on the surface, and break none of its back bonds.", "r²SCAN+rVV10": -3.99, "RPBE": -3.29, "rev-vdW-DF2": -3.78}, {"member": "7.2 per nm², or 1/2 for each (1×1) cell of the unreconstructed face", "note": "The added atoms lie on the surface, and break none of its back bonds.", "r²SCAN+rVV10": -3.82, "RPBE": -3.12, "rev-vdW-DF2": -3.63}, {"member": "10.7 per nm², or 3/4 for each (1×1) cell of the unreconstructed face", "note": "The added atoms lie on the surface, and break none of its back bonds.", "r²SCAN+rVV10": -3.23, "RPBE": -2.52, "rev-vdW-DF2": -3.11}, {"member": "14.3 per nm², or 1 for each (1×1) cell of the unreconstructed face", "note": "Back bonds broken in the cell: 9. Added atoms that lie beneath a neighbour: 4. Atoms other than H, N, O, S and halogens that lie over 1.2 Å from the starting places that they best match: 2 Mo (up to 4.6 Å; 2 lifted by over 1.5 Å, and at most 3.2). New bonds among the surface's own atoms: 1 Mo–Mo.", "r²SCAN+rVV10": -2.67, "RPBE": -2.04, "rev-vdW-DF2": -2.59}], "agreement": {"margin": 0.03, "all methods": {"on_each_member's_sign": {"agree": 6, "disagree": 0}, "on_each_pair's_order": {"agree": 14, "disagree": 0, "too_close_to_tell": 1}}, "RPBE against r²SCAN+rVV10": {"on_each_member's_sign": {"agree": 6, "disagree": 0}, "on_each_pair's_order": {"agree": 14, "disagree": 0, "too_close_to_tell": 1}, "mean_difference": 0.693, "mean_absolute_difference_as_percent_of_the_mean_size": 19.1, "mean_absolute_difference_in_changes_between_members_as_percent_of_their_mean_size": 4.9}, "rev-vdW-DF2 against r²SCAN+rVV10": {"on_each_member's_sign": {"agree": 6, "disagree": 0}, "on_each_pair's_order": {"agree": 14, "disagree": 0, "too_close_to_tell": 1}, "mean_difference": 0.178, "mean_absolute_difference_as_percent_of_the_mean_size": 4.9, "mean_absolute_difference_in_changes_between_members_as_percent_of_their_mean_size": 11.8}}}, {"quantity": "the change of the work function, in eV", "methods_and_checks": [{"for": ["1.2 per nm², or 1/12 for each (1×1) cell of the unreconstructed face", "3.6 per nm², or 1/4 for each (1×1) cell of the unreconstructed face", "4.8 per nm², or 1/3 for each (1×1) cell of the unreconstructed face", "7.2 per nm², or 1/2 for each (1×1) cell of the unreconstructed face", "10.7 per nm², or 3/4 for each (1×1) cell of the unreconstructed face"], "about": "r²SCAN+rVV10, on the lowest structures that a search on learned potentials and DFT's relaxations found. A mean or a change counts from the starting surface. RPBE and rev-vdW-DF2 are single points on the r²SCAN+rVV10 structures and lattice, and of those only rev-vdW-DF2 has dispersion. The cell keeps the untreated lattice, so a modified layer can be strained. Energies have no zero-point, thermal or spin–orbit terms, and none is a barrier. Against measurements, r²SCAN+rVV10 overbound atoms on metals by a mean 12% of their bonds (28% for halogens), where RPBE erred by 5%, and its shifts of levels were off by 38%. Both missed our marks."}, {"for": ["14.3 per nm², or 1 for each (1×1) cell of the unreconstructed face"], "about": "r²SCAN+rVV10, on the lowest structures that a search on learned potentials and DFT's relaxations found. A mean or a change counts from the starting surface. RPBE and rev-vdW-DF2 are single points on the r²SCAN+rVV10 structures and lattice, and of those only rev-vdW-DF2 has dispersion. The cell keeps the untreated lattice, so a modified layer can be strained. Energies have no zero-point, thermal or spin–orbit terms, and none is a barrier. Against measurements, r²SCAN+rVV10 overbound atoms on metals by a mean 12% of their bonds (28% for halogens), where RPBE erred by 5%, and its shifts of levels were off by 38%. Both missed our marks. A rebuilt layer's shift of levels depends on the structure that its search ended in, which all the methods share. In 76 such layers a second search moved it by a mean 22% (0.24 eV) in r²SCAN+rVV10, and by up to 2 eV, with a change of sign. It moved 78 plain overlayers' shifts by a mean 4%, and seven of those by 0.05 to 0.5 eV."}], "members": [{"member": "1.2 per nm², or 1/12 for each (1×1) cell of the unreconstructed face", "r²SCAN+rVV10": 0.09, "RPBE": 0.11, "rev-vdW-DF2": 0.08}, {"member": "3.6 per nm², or 1/4 for each (1×1) cell of the unreconstructed face", "r²SCAN+rVV10": 0.26, "RPBE": 0.32, "rev-vdW-DF2": 0.25}, {"member": "4.8 per nm², or 1/3 for each (1×1) cell of the unreconstructed face", "r²SCAN+rVV10": 0.45, "RPBE": 0.49, "rev-vdW-DF2": 0.4}, {"member": "7.2 per nm², or 1/2 for each (1×1) cell of the unreconstructed face", "r²SCAN+rVV10": 0.51, "RPBE": 0.55, "rev-vdW-DF2": 0.45}, {"member": "10.7 per nm², or 3/4 for each (1×1) cell of the unreconstructed face", "r²SCAN+rVV10": 0.59, "RPBE": 0.6, "rev-vdW-DF2": 0.51}, {"member": "14.3 per nm², or 1 for each (1×1) cell of the unreconstructed face", "r²SCAN+rVV10": 0.83, "RPBE": 0.87, "rev-vdW-DF2": 0.72}], "agreement": {"margin": 0.03, "all methods": {"on_each_member's_sign": {"agree": 6, "disagree": 0}, "on_each_pair's_order": {"agree": 15, "disagree": 0}}, "RPBE against r²SCAN+rVV10": {"on_each_member's_sign": {"agree": 6, "disagree": 0}, "on_each_pair's_order": {"agree": 15, "disagree": 0}, "mean_difference": 0.035, "mean_absolute_difference_as_percent_of_the_mean_size": 7.7, "mean_absolute_difference_in_changes_between_members_as_percent_of_their_mean_size": 6.5}, "rev-vdW-DF2 against r²SCAN+rVV10": {"on_each_member's_sign": {"agree": 6, "disagree": 0}, "on_each_pair's_order": {"agree": 15, "disagree": 0}, "mean_difference": -0.0533, "mean_absolute_difference_as_percent_of_the_mean_size": 11.7, "mean_absolute_difference_in_changes_between_members_as_percent_of_their_mean_size": 15.2}}}, {"quantity": "the energy to take off Mo(g), in eV", "methods_and_checks": ["r²SCAN+rVV10. Each value is one local removal from the lowest structure that a search found, with ligands from within 5 Å. What stays behind was only relaxed, so a value is an upper bound, and can jump by several eV between members with the atom that was within reach and how well its hole heals. All the methods share those structures, so their agreement doesn't make such a jump a trend in etching. None has been checked against a measurement. RPBE and rev-vdW-DF2 are single points on the r²SCAN+rVV10 structures and lattice, and of those only rev-vdW-DF2 has dispersion. The cell keeps the untreated lattice, so a modified layer can be strained. Energies have no zero-point, thermal or spin–orbit terms, and none is a barrier."], "members": [{"member": "1.2 per nm², or 1/12 for each (1×1) cell of the unreconstructed face", "note": "Bonds cut: 6 Mo–Mo and 1 Mo–S.", "r²SCAN+rVV10": 7.37, "RPBE": 6.78, "rev-vdW-DF2": 8.0}, {"member": "3.6 per nm², or 1/4 for each (1×1) cell of the unreconstructed face", "note": "Bonds cut: 6 Mo–Mo and 1 Mo–S.", "r²SCAN+rVV10": 7.27, "RPBE": 6.65, "rev-vdW-DF2": 7.93}, {"member": "4.8 per nm², or 1/3 for each (1×1) cell of the unreconstructed face", "note": "Bonds cut: 6 Mo–Mo and 1 Mo–S.", "r²SCAN+rVV10": 7.16, "RPBE": 6.54, "rev-vdW-DF2": 7.85}, {"member": "7.2 per nm², or 1/2 for each (1×1) cell of the unreconstructed face", "note": "Bonds cut: 6 Mo–Mo and 1 Mo–S.", "r²SCAN+rVV10": 7.11, "RPBE": 6.45, "rev-vdW-DF2": 7.81}, {"member": "10.7 per nm², or 3/4 for each (1×1) cell of the unreconstructed face", "note": "Bonds cut: 6 Mo–Mo and 3 Mo–S.", "r²SCAN+rVV10": 5.88, "RPBE": 5.31, "rev-vdW-DF2": 6.62}], "agreement": {"margin": 0.03, "all methods": {"on_each_member's_sign": {"agree": 5, "disagree": 0}, "on_each_pair's_order": {"agree": 10, "disagree": 0}}, "RPBE against r²SCAN+rVV10": {"on_each_member's_sign": {"agree": 5, "disagree": 0}, "on_each_pair's_order": {"agree": 10, "disagree": 0}, "mean_difference": -0.612, "mean_absolute_difference_as_percent_of_the_mean_size": 8.8, "mean_absolute_difference_in_changes_between_members_as_percent_of_their_mean_size": 6.7}, "rev-vdW-DF2 against r²SCAN+rVV10": {"on_each_member's_sign": {"agree": 5, "disagree": 0}, "on_each_pair's_order": {"agree": 10, "disagree": 0}, "mean_difference": 0.684, "mean_absolute_difference_as_percent_of_the_mean_size": 9.8, "mean_absolute_difference_in_changes_between_members_as_percent_of_their_mean_size": 8.3}}}]}